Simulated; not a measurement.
{"formula": "LiPbPO4", "space_group": "Pna2_1", "property": "band gap", "method": {"name": "HSE06, without phonons or spin–orbit coupling, but for the values that name the coupling", "program": "dft", "known_error": "In our tests on 56 compounds of Tl, Pb or Bi, HSE06 without spin–orbit coupling missed the measured gap by 0.5 eV on average, and was usually too wide."}, "notes": ["The change that spin–orbit coupling makes to the gap is from HSE06 made self-consistent with it.", "HSE06's band edges weren't searched for again with the coupling, so its gap with that may really be narrower.", "In our tests on 16 gaps under 4 eV, HSE06 with the coupling was 0.2 eV narrower than measured on average, and it can be 1 eV narrower in an ionic crystal.", "Coordinates of k are in the reciprocal axes of the conventional cell."], "caution": "The crystal's structure or ground state is in some doubt; see the notes after the results.", "values": {"band_gap_eV": 4.79, "gap_type": "indirect", "valence_top_at": "zone-boundary point k = (0.5, 0, 0)", "conduction_bottom_at": "zone-boundary point k = (0, 0.5, 0.5)", "least_direct_gap_eV": 5.16, "least_direct_gap_at": "zone-boundary point k = (0, 0.5, 0.5)", "band_gap_with_spin_orbit_eV": 4.46, "least_direct_gap_with_spin_orbit_eV": 4.83}, "structure": {"cell": {"a": 8.004, "b": 18.625, "c": 4.949}, "sites": [["Li", "4a", 0.01, 0.0567, 0.0025], ["Li", "4a", 0.1773, 0.6518, 0.5], ["Pb", "4a", 0.0306, 0.2281, 0.5367], ["Pb", "4a", 0.1752, 0.4463, 0.5552], ["P", "4a", 0.2111, 0.3205, 0.996], ["P", "4a", 0.2332, 0.0712, 0.4996], ["O", "4a", 0.053, 0.3529, 0.8617], ["O", "4a", 0.0845, 0.0328, 0.367], ["O", "4a", 0.1066, 0.5269, 0.9269], ["O", "4a", 0.1365, 0.8656, 0.4184], ["O", "4a", 0.1909, 0.3174, 0.3057], ["O", "4a", 0.2147, 0.0745, 0.8078], ["O", "4a", 0.2302, 0.243, 0.8833], ["O", "4a", 0.248, 0.6478, 0.8824]], "relaxed_in": "r²SCAN", "starting_structure": "a measured one from the Crystallography Open Database"}, "ground_state": {"method": "r²SCAN", "program": "dft", "energy_above_hull_meV_per_atom": 0, "band_gap_eV": 3.98, "band_gap_with_spin_orbit_eV": 3.64, "magnetic_order": "none"}, "notes_on_the_results": {"notes": ["The remaining notes are on the crystal's structure and ground state.", "The ground state's band edges weren't searched for again with spin–orbit coupling, so its gap with that may be too wide."]}, "run_times": {"this_property": ["HSE06 single point with band energies (56 atoms, 8 k-points, bands at 4 k-points): 41 s on 32 vCPUs (AMD EPYC).", "HSE06 single point with band energies (56 atoms, 6 k-points, bands at 2 k-points): 47 s on 16 vCPUs (AMD EPYC).", "HSE06+SOC single point with band energies (56 atoms, 6 k-points, bands at 2 k-points): 3.4 min on 32 vCPUs (AMD EPYC).", "Together these used 2.4 vCPU-hours."]}}